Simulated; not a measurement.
{"formula": "Ce3Pd3Bi4", "space_group": "I-43d", "property": "a calculation that gave no result", "of": "relaxed structure and ground state", "method": {"name": "r²SCAN0", "program": "dft", "in_general": "The crystal is relaxed with density functional theory in a plane-wave PAW code, using r²SCAN0, a hybrid of r²SCAN with a quarter of exact exchange, with spin. DFT starts from a learned potential's guess (PET-MAD or PET-OMat) where that lies near the starting structure, and from the starting structure too where the guess goes far. A few collinear magnetic orders are tried wherever a moment survives, and the relaxation keeps the starting symmetry unless such an order lowers it. All this is at 0 K, for perfectly ordered crystals, without zero-point energy, spin–orbit coupling, a Hubbard U or long-range dispersion forces. Here r²SCAN relaxes each crystal first and searches its magnetic orders. r²SCAN0 then relaxes it again on a coarser k-mesh, and its energy is corrected to the usual mesh by the change that r²SCAN shows between the two. In HSE06, where we tested it, that leaves an error of about 2 meV per atom in an insulator, and up to 20 in a metal. Where both functionals give a crystal no moments and a gap of over 0.15 eV, and r²SCAN shows that the coarser mesh displaces its structure, that is corrected in the same way."}, "notes": ["Its times may leave out other runs that it had begun."], "structure": {"relaxed_in": null, "starting_structure": "a calculated one from the Materials Project", "before_relaxation": {"space_group": "I-43d", "cell": {"a": 10.017}, "sites": [["Ce", "12a", 0.375, 0, 0.25], ["Pd", "12b", 0.875, 0, 0.25], ["Bi", "16c", 0.0849, 0.0849, 0.0849]]}}, "notes_on_the_results": {"notes": ["The electrons did not reach self-consistency."]}, "run_times": {"this_calculation": ["r²SCAN single point, 3 runs (20 atoms): from 68 s (4×4×4 k-mesh, light settings) to 2.6 min (4×4×4 k-mesh, spin-polarised, light settings) on 4 vCPUs (AMD EPYC), summing to 6.0 min.", "r²SCAN single point, 10 runs (spin-polarised): from 1.9 min (20 atoms, 4×4×4 k-mesh, light settings) to 24 min (40 atoms, 32 k-points, light settings) on 16 vCPUs, summing to 68 min.", "r²SCAN single point, 3 runs (spin-polarised): from 20 min (20 atoms, 6×6×6 k-mesh) to 2.4 h (40 atoms, 108 k-points) on 32 vCPUs, summing to 3.2 h.", "r²SCAN relaxation, 2 runs (20 atoms, spin-polarised): 3.8 min (5×5×5 k-mesh, 6 steps) and 41 min (6×6×6 k-mesh, 2 steps) on 16 vCPUs.", "r²SCAN relaxation, 3 runs (spin-polarised): from 27 min (20 atoms, 5×5×5 k-mesh, 5 steps) to 6.6 h (40 atoms, 48 k-points, 5 steps) on 32 vCPUs, summing to 7.5 h.", "r²SCAN relaxation, with its SCF unconverged, 3 runs (spin-polarised): from 10 min (20 atoms, 5×5×5 k-mesh) to 42 min (40 atoms, 48 k-points) on 16 vCPUs (AMD EPYC), summing to 72 min.", "r²SCAN single point, with its SCF unconverged (20 atoms, 6×6×6 k-mesh, spin-polarised): 22 min on 16 vCPUs (AMD EPYC).", "r²SCAN single point, with its SCF unconverged (40 atoms, 108 k-points, spin-polarised): 4.0 h on 32 vCPUs (Intel Xeon).", "r²SCAN single point, out of memory (40 atoms, 108 k-points, spin-polarised): 4 s on 32 vCPUs (Intel Xeon).", "r²SCAN0 single point, with its SCF unconverged, 4 runs (20 atoms, 2×2×2 k-mesh, spin-polarised): 3.0 to 31 min each on 16 vCPUs, summing to 46 min.", "PBEsol+U single point, with its SCF unconverged, 2 runs (20 atoms, 4 k-points, spin-polarised): 12 min each on 4 vCPUs (AMD EPYC).", "PBEsol+U single point, 8 runs (20 atoms, spin-polarised): from 45 s (2×2×2 k-mesh) to 12 min (4 k-points) on 4 vCPUs (AMD EPYC), summing to 47 min.", "PBEsol+U search for the lowest filling of the orbitals, 2 runs (20 atoms, spin-polarised, light settings): 1.8 min (4 k-points) and 2.5 min (2×2×2 k-mesh) on 4 vCPUs (AMD EPYC).", "r²SCAN0 single point, 2 runs (20 atoms, 2×2×2 k-mesh, spin-polarised): 7.6 to 69 min each on 16 vCPUs (AMD EPYC).", "Together these used 565 vCPU-hours."]}}